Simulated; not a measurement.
{"formula": "AlTaO4", "space_group": "Cmmm", "property": "effective masses", "method": {"name": "r²SCAN without spin–orbit coupling or phonons, as the bare bands' conductivity masses, averaged over each edge's carriers at 300 K", "program": "The DFT code and BoltzTraP2 26.3.1", "known_error": "In our tests against HSE06 with spin–orbit coupling, r²SCAN's mean masses were 8% off for the electrons of 12 semiconductors and 13% off for the holes of nine, which were mostly too light."}, "notes": ["A carrier's mass is the harmonic mean over directions.", "The distance to the next band is the least at one k-point, among the states within 0.1 eV of the edge.", "The remaining notes are on the crystal's structure and ground state.", "The gap in r²SCAN is typically 20 to 30% too narrow, by our tests."], "values": {"electron_mass_mₑ": 0.96, "electron_masses_by_direction_mₑ": {"along c": 0.44, "along b": 1.8, "along a": 3.4}, "electron_density_of_states_mass_mₑ": 1.3, "effective_density_of_conduction_states_at_300_K_per_cm3": 3.7e+19, "conduction_bottom_at": "Γ", "distance_to_the_next_conduction_band_eV": 2.11, "hole_mass_mₑ": 1.7, "hole_masses_by_direction_mₑ": {"along b": 1.6, "along a": 1.7, "along c": 1.8}, "hole_density_of_states_mass_mₑ": 1.7, "effective_density_of_valence_states_at_300_K_per_cm3": 5.5e+19, "valence_top_at": "Γ", "distance_to_the_next_valence_band_eV": 0.42}, "structure": {"cell": {"a": 6.38, "b": 6.497, "c": 2.987}, "sites": [["Al", "2a", 0, 0, 0], ["Ta", "2c", 0.5, 0, 0.5], ["O", "4h", 0.1917, 0, 0.5], ["O", "4i", 0, 0.2987, 0]], "relaxed_in": "r²SCAN", "starting_structure": "a calculated one from the Alexandria database"}, "ground_state": {"method": "r²SCAN", "program": "dft", "energy_above_hull_meV_per_atom": 57, "magnetic_order": "none"}, "notes_on_the_results": {"notes": ["The remaining notes are on the crystal's structure and ground state.", "The crystal lies 57 meV per atom above another structure of this formula, a measured one (COD 9004254) in space group Pbcn."]}, "run_times": {"this_property": ["r²SCAN single point with band energies, 5 runs (6 atoms, 144 k-points): from 6 s (bands at 276 k-points) to 8 s (bands at 320 k-points) on 4 vCPUs (AMD EPYC), summing to 35 s.", "BoltzTraP2, band interpolation and Boltzmann transport (6 atoms, 3 bands, 655 irreducible k-points): 14 s on 4 vCPUs (AMD EPYC).", "Together these used 3.3 vCPU-minutes."]}}